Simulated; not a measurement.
{"formula": "Fe2MnGa", "space_group": "I4/mmm", "property": "plasma frequency and Fermi velocity", "method": {"name": "r²SCAN", "program": "The DFT code and BoltzTraP2 26.3.1", "known_error": "In our tests on 28 metals, its plasma frequencies missed the measured ones by 13% in the median and were mostly too high, most of all in the magnets Fe and FeSn, at 1.7 and 2.6 times the measured."}, "notes": ["BoltzTraP2 interpolated the bands from 330 irreducible k-points. The sums over the Fermi surface are at 300 K, without spin–orbit coupling. The plasma frequency is Drude's, unscreened. All electrons are taken to have one mean free path λ, which isn't calculated. Correlations that make electrons heavier are left out.", "These are the figures of the magnetic order that is given, and can change much with that order.", "The remaining notes are on the crystal's structure and ground state.", "r²SCAN puts the magnetic metals Cr, Fe and Co too low in energy beside many of their compounds, so one that has been made can seem unstable, most of all where that element is among its competing phases.", "A non-collinear magnetic order, of which none was calculated, may be lower.", "r²SCAN can give a metal moments that are too large, or that the real one lacks, and can choose the wrong order."], "caution": "The crystal's structure or ground state is in some doubt; see the notes after the results.", "values": {"plasma_frequency_eV": 6.02, "rms_fermi_velocity_1e5_m_per_s": 4.26, "resistivity_times_mean_free_path_1e-16_ohm_m2": 8.53, "lowest_plasma_frequency_eV": 5.97, "highest_plasma_frequency_eV": 6.04, "resistivity_times_mean_free_path_along_best_axis_1e-16_ohm_m2": 8.07, "resistivity_times_mean_free_path_along_worst_axis_1e-16_ohm_m2": 9.62, "spin_polarisation_of_current_percent": 71}, "structure": {"cell": {"a": 3.638, "c": 7.932}, "sites": [["Fe", "4d", 0, 0.5, 0.25], ["Mn", "2a", 0, 0, 0], ["Ga", "2b", 0, 0, 0.5]], "relaxed_in": "r²SCAN", "starting_structure": "a calculated one from the Materials Project"}, "ground_state": {"method": "r²SCAN", "program": "dft", "energy_above_hull_meV_per_atom": 88, "magnetic_order": "ferromagnetic", "kind_of_order_is_decided_in_this_method": false}, "notes_on_the_results": {"notes": ["The plasma frequency is 6.04 eV in the ab plane and 5.97 along c, with a root mean square of 6.02.", "The resistivity times λ is 8.07 × 10⁻¹⁶ Ω m² in the ab plane and 9.62 along c, with a harmonic mean of 8.53.", "The mean plasma frequency is 5.56 eV for the majority spin and 2.29 eV for the minority spin, which add in squares. In these sums the two spins have 0.16 and 0.84 states per eV and atom, with root-mean-square velocities of 9.73 and 1.77 × 10⁵ m/s. With one relaxation time, the current's spin polarisation is 71%, in favour of the majority spin.", "The remaining notes are on the crystal's structure and ground state.", "The magnetic order is undecided, since the lowest states are too close to rank with confidence."]}, "run_times": {"this_property": ["r²SCAN single point with band energies, 3 runs (4 atoms, 3,888 k-points, spin-polarised): from 6 s (bands at 330 k-points) to 8 s (bands at 153 k-points) on 16 vCPUs (AMD EPYC), summing to 21 s.", "BoltzTraP2, band interpolation and Boltzmann transport, 2 runs (4 atoms, 7 bands): 11 s (330 irreducible k-points) and 13 s (153 irreducible k-points) on 4 vCPUs (AMD EPYC).", "Together these used 7.2 vCPU-minutes."]}}